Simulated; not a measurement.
{"formula": "C12H11Cl2N5O2", "space_group": "P-1", "property": "spin–orbit splittings at the band edges", "method": {"name": "r²SCAN with spin–orbit coupling", "program": "dft", "known_error": "In our tests on 11 semiconductors with no atom heavier than tellurium, r²SCAN's split-off energies were typically 5% under the measured ones (in Carrier and Wei, arXiv:cond-mat/0403409), while its gaps are usually too narrow, and its spin splittings have had only one test against measurement (Sakano et al., arXiv:1205.3005)."}, "notes": ["The bands, and so the gap, were made self-consistent with spin–orbit coupling, with no atom moved.", "The crystal has an inversion, which with time reversal keeps every level twofold, so no band's spins are split.", "Coordinates of k are in the reciprocal axes of the conventional cell.", "The remaining notes are on the crystal's structure and ground state.", "In a crystal of molecules, the gap in r²SCAN+rVV10 was typically 35 to 45% narrower than by G₀W₀ in our tests."], "structure": {"cell": {"a": 5.921, "b": 8.228, "c": 14.34, "alpha": 99.48, "beta": 101.34, "gamma": 93.6}, "sites": [["C", "2i", 0.0395, 0.1615, 0.3816], ["C", "2i", 0.0798, 0.909, 0.276], ["C", "2i", 0.1076, 0.1675, 0.6964], ["C", "2i", 0.1313, 0.8603, 0.9126], ["C", "2i", 0.1391, 0.6384, 0.1654], ["C", "2i", 0.1511, 0.9156, 0.5928], ["C", "2i", 0.1534, 0.0751, 0.3169], ["C", "2i", 0.2016, 0.8202, 0.2064], ["C", "2i", 0.2226, 0.0807, 0.6318], ["C", "2i", 0.3472, 0.115, 0.9083], ["C", "2i", 0.3978, 0.4069, 0.1646], ["C", "2i", 0.4391, 0.5371, 0.6882], ["H", "2i", 0.0394, 0.1169, 0.1254], ["H", "2i", 0.0278, 0.4049, 0.8221], ["H", "2i", 0.1528, 0.7291, 0.8952], ["H", "2i", 0.1294, 0.6181, 0.0876], ["H", "2i", 0.1691, 0.296, 0.7246], ["H", "2i", 0.1398, 0.8955, 0.9899], ["H", "2i", 0.3005, 0.1371, 0.2983], ["H", "2i", 0.3692, 0.1418, 0.6123], ["H", "2i", 0.3418, 0.3527, 0.0886], ["H", "2i", 0.3278, 0.5427, 0.6198], ["H", "2i", 0.3994, 0.8892, 0.8355], ["O", "2i", 0.2359, 0.2028, 0.9557], ["O", "2i", 0.4758, 0.8027, 0.121], ["N", "2i", 0.3162, 0.5415, 0.2073], ["N", "2i", 0.316, 0.9511, 0.8838], ["N", "2i", 0.3654, 0.9046, 0.183], ["N", "2i", 0.4191, 0.5796, 0.3021], ["N", "2i", 0.446, 0.647, 0.7707], ["Cl", "2i", 0.135, 0.3659, 0.4296], ["Cl", "2i", 0.2945, 0.8088, 0.5125]], "relaxed_in": "r²SCAN+rVV10", "starting_structure": "a measured one from the Crystallography Open Database"}, "values": {"r²SCAN_gap_without_the_coupling_eV": 3.04, "r²SCAN_gap_with_the_coupling_eV": 3.04, "valence_top_at": "zone-boundary point k = (0, 0.5, 0)", "conduction_bottom_at": "near k = (0.5, 0.21, −0.25)", "valence_spin_splitting_meV": 0, "valence_spin_splitting_coefficient_α_eV_Å": 0, "conduction_spin_splitting_meV": 0, "conduction_spin_splitting_coefficient_α_eV_Å": 0}, "ground_state": {"method": "r²SCAN+rVV10", "program": "dft", "energy_above_hull_meV_per_atom": 351, "magnetic_order": "none"}, "notes_on_the_results": {"notes": ["Without the coupling, neither edge is a threefold level that lies clear of the other bands, so no split-off energy is given.", "The remaining notes are on the crystal's structure and ground state.", "Its volume ends 6% smaller than in the measured structure from which it began. The calculation leaves out thermal and zero-point expansion."]}, "run_times": {"this_property": ["r²SCAN single point, 2 runs (64 atoms): 16 s (20 k-points) and 72 s (80 k-points) on 16 vCPUs (Intel Xeon).", "r²SCAN single point with band energies, 2 runs (64 atoms, 20 k-points): 39 s (bands at 71 k-points) and 62 s (bands at 59 k-points) on 16 vCPUs (Intel Xeon).", "r²SCAN+SOC single point with band energies (64 atoms, 20 k-points, with a search for the band edges over many further k-points): 41 s on 16 vCPUs (Intel Xeon).", "Together these used 61 vCPU-minutes."]}}